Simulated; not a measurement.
{"formula": "LaPr2NdN4", "space_group": "P2/m", "property": "effective masses", "method": {"name": "r²SCAN without spin–orbit coupling or phonons, as the bare bands' conductivity masses, averaged over each edge's carriers at 300 K", "program": "Our DFT code and BoltzTraP2 26.3.1"}, "notes": ["A carrier's mass is the harmonic mean over directions.", "The distance to the next band is the least at one k-point, among the states within 0.1 eV of the edge.", "Real 4f levels, which are left out, can lie within the gap, and then take the place of a band edge.", "Coordinates of k are in the reciprocal axes of the conventional cell.", "The remaining notes are on the crystal's structure and ground state.", "Pr and Nd are calculated as trivalent, with their 4f electrons held in the core, so those moments and levels are left out. Their PAW files are pslibrary's, regenerated with an added f projector that was set by agreement with VASP."], "caution": "Some of these results are doubtful; see the notes after them.", "structure": {"cell": {"a": 6.396, "b": 3.693, "c": 6.397, "beta": 109.45}, "sites": [["La", "1a", 0, 0, 0], ["Pr", "1e", 0.5, 0.5, 0], ["Pr", "1g", 0.5, 0, 0.5], ["Nd", "1f", 0, 0.5, 0.5], ["N", "2m", 0.2488, 0, 0.7478], ["N", "2n", 0.2504, 0.5, 0.2522]], "relaxed_in": "r²SCAN", "starting_structure": "a calculated one from the Alexandria database"}, "values": {"electron_mass_mₑ": 0.14, "electron_density_of_states_mass_mₑ": 0.4, "effective_density_of_conduction_states_at_300_K_per_cm3": 6.4e+18, "conduction_bottom_at": "Γ", "distance_to_the_next_conduction_band_eV": 0.0, "hole_mass_mₑ": 0.4, "hole_masses_by_direction_mₑ": {"at 2° from [10−1]": 0.26, "along b": 0.54, "at 2° from [101]": 0.56}, "hole_density_of_states_mass_mₑ": 0.83, "effective_density_of_valence_states_at_300_K_per_cm3": 1.9e+19, "valence_top_at": "zone-boundary point k = (0.5, 0.5, −0.5)", "distance_to_the_next_valence_band_eV": 0.0}, "ground_state": {"method": "r²SCAN", "program": "our DFT code", "energy_above_hull_meV_per_atom": 6, "magnetic_order_without_4f_moments": "none"}, "notes_on_the_results": {"notes": ["The conduction band comes within 0.02 eV of its bottom at the zone-boundary point k = (0.5, 0.5, −0.5) too.", "The gap of these bands, 0.15 eV, is well under HSE06's, 0.62, so a light band's mass is probably too light.", "A check of the slopes at some points suggests that the interpolation makes the holes about 9% too heavy.", "The remaining notes are on the crystal's structure and ground state.", "In r²SCAN, a gap as narrow as this crystal's is often half the real one, or less."], "on_the_method": {"known_error": "These bands' gap is far from HSE06's, which our tests don't cover, and a light band's mass can then be off by a factor of two or more."}}, "run_times": {"this_property": ["Our DFT code, r²SCAN single point with band energies (8 atoms, 144 k-points, bands at 113 k-points): 13 s on 4 vCPUs (Intel Xeon).", "Our DFT code, r²SCAN single point with band energies, 4 runs (8 atoms, 144 k-points): from 8 s (bands at 278 k-points) to 16 s (bands at 320 k-points) on 16 vCPUs (Intel Xeon), summing to 43 s.", "BoltzTraP2, band interpolation and Boltzmann transport (8 atoms, 8 bands, 627 irreducible k-points): 9 s on 4 vCPUs (AMD EPYC).", "Together these used 13 vCPU-minutes."]}}